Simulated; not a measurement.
{"formula": "Bi12SiO20", "space_group": "I23", "property": "relaxed structure and ground state", "method": {"name": "optB88-vdW", "program": "VASP 6.6.1", "in_general": "The crystal is relaxed with density functional theory in VASP, a plane-wave PAW code, using optB88-vdW, a nonlocal van der Waals functional, with spin. DFT starts from a learned potential's guess (PET-MAD or PET-OMat) where that lies near the starting structure, and from the starting structure too where the guess goes far. A few collinear magnetic orders are tried wherever a moment survives, and the relaxation keeps the starting symmetry unless such an order lowers it. All this is at 0 K, for perfectly ordered crystals, without zero-point energy, spin–orbit coupling or a Hubbard U. VASP gives the energies, forces and stresses, and our own optimiser moves the atoms and the cell, with the stress corrected for the finite cutoff.", "caveats": ["Spin–orbit coupling, which is left out, may narrow this gap. In our tests on 266 insulators with bismuth, pooled over methods from PBE and r²SCAN to hybrids and G₀W₀, it took 0.45 eV off the gap in the median, and up to 1.7."]}, "values": {"volume_Å3_per_atom": 15.98, "density_g_per_cm3": 8.99, "formation_energy_eV_per_atom": -1.54, "band_gap_eV": 2.41, "least_direct_gap_eV": 2.7, "magnetic_order": "none"}, "structure": {"cell": {"a": 10.179}, "sites": [["Bi", "24f", 0.0142, 0.176, 0.3178], ["Si", "2a", 0, 0, 0], ["O", "8c", 0.1975, 0.1975, 0.1975], ["O", "8c", 0.4056, 0.4056, 0.4056], ["O", "24f", 0.0134, 0.3677, 0.7559]], "relaxed_in": "optB88-vdW", "starting_structure": "a measured one from the Crystallography Open Database", "before_relaxation": {"space_group": "I23", "cell": {"a": 10.104}, "sites": [["Bi", "24f", 0.0159, 0.1757, 0.3173], ["Si", "2a", 0, 0, 0], ["O", "8c", 0.1965, 0.1965, 0.1965], ["O", "8c", 0.406, 0.406, 0.406], ["O", "24f", 0.0147, 0.3655, 0.7528]]}}, "measured": ["Measured at an unlisted temperature: a = 10.104 Å (Appl. Phys. A 74, S1016, 2002; COD 1533225). The relaxed volume is 2.2% larger. In the measured cell, the relaxed fractional coordinates put every atom within 0.05 Å of its measured place."], "notes_on_the_results": {"notes": ["Relaxed Bi₁₂SiO₂₀: space group I23, 33 atoms in the primitive cell, 15.98 Å³ per atom, 8.99 g/cm³", "Neighbours: Bi has 5 O (3 at 2.11 to 2.25 and 2 at 2.62 to 2.66 Å) [2 more O at 3.07 to 3.15 Å]. Si has 4 O at 1.66 Å [SiO₄ tetrahedron]. O1 has 3 Bi at 2.24 Å. O2 has 1 Si at 1.66 Å and 3 Bi at 2.66 Å. O3 has 3 Bi (1 at 2.11, 1 at 2.25 and 1 at 2.62 Å, the nearest two 118° apart). The shortest Bi–Bi distance is 3.59 Å and Bi–Si 3.70 Å.", "Formation energy: −1.540 eV per atom, from rhombohedral Bi (space group R-3m), Si (space group Fd-3m) and O₂ molecules.", "Magnetism: no moments survive from a start with parallel spins.", "Band gap (optB88-vdW): 2.41 eV, indirect, from Γ to H. The least direct gap is 2.70 eV, at a point near k = (0.6, 0, 0). Spin–orbit coupling, which is left out, may narrow this gap. In our tests on 266 insulators with bismuth, pooled over methods from PBE and r²SCAN to hybrids and G₀W₀, it took 0.45 eV off the gap in the median, and up to 1.7. Here k is in the reciprocal axes of the conventional cell."]}, "run_times": {"this_calculation": ["The learned potential PET-MAD, first guess at the structure, which DFT may not use (33 atoms): 16 s on 4 vCPUs (AMD EPYC).", "VASP, optB88-vdW single point (33 atoms, 2×2×2 k-mesh, spin-polarised, light settings): 2.4 min on 32 vCPUs (AMD EPYC).", "The learned potential PET-OMat, finite-difference Hessian to precondition DFT's relaxation, 2 runs (33 atoms): 9 to 11 s each on 4 vCPUs (AMD EPYC).", "VASP, optB88-vdW relaxation, 2 runs (33 atoms): 5.3 min (2×2×2 k-mesh, 4 steps) and 10 min (4×4×4 k-mesh, 3 steps) on 32 vCPUs (AMD EPYC).", "VASP, optB88-vdW single point with band energies (33 atoms, 3×3×3 k-mesh, bands at 62 k-points): 8.9 min on 32 vCPUs (AMD EPYC).", "Together these used 14 vCPU-hours."]}}